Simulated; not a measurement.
{"step": "Ta(CH3O)(NH2)* + H* → Ta(NH2)* + CH3OH*", "face": "ε-TaN(10-11)", "about": "Part of a network of reactions for the thermal atomic layer deposition of TaN on itself. The slab was cut from the crystal at rev-vdW-DF2's lattice (a = 5.210, c = 2.913 Å), and is 9.2 Å thick, with its lowest 58% of atoms held and N outermost. In rev-vdW-DF2 it had the lowest surface energy of 12 endings with the film's own formula, of 4 low-index faces that aren't polar, each in its smallest cell. In rev-vdW-DF2's tests of this slab with Cl, CO and an adatom, a finer k-mesh than the energies' moved an energy of adsorption by up to 0.02 eV (0.7%), a wider cell (where the site was the same) by 0.006 eV (0.3%), and more held layers by 0.03 eV (1.1%), where the percentages are of those energies' mean size. Vibrations are taken on a rigid slab, so by the reduced mass the stretch of a bond to one of its N, other than H's, can be a quarter or more too low. The film is taken to be this form of the crystal, though it may grow in another, or be amorphous.", "method": "Plane-wave PAW DFT in our DFT code. rev-vdW-DF2 made the structures and vibrations, from starts that learned potentials proposed, and r²SCAN+rVV10, optB88-vdW and RPBE are single points on those structures. optB88-vdW is close kin to rev-vdW-DF2, so their agreement shows little, and RPBE has no dispersion, so it binds large fragments too weakly. A star marks what is adsorbed. Each fragment is alone in its cell on a clean face, where a film that grows is crowded and rough. Energies are electronic, with no zero-point energy unless they say so. The slab is Ta48N48, with its lowest 56 atoms held, in a cell of 1.12 nm² by 27.5 Å, with a dipole correction. Its k-mesh is 2×2 shifted for structures and 3×3 shifted for energies, which are extrapolated from a Gaussian smearing of 0.2 eV. Each energy had a search for lower electronic states. rev-vdW-DF2's also tested for a magnet, and the other methods have spin only where it found one. Wavenumbers are with the slab held still, so by the reduced mass the stretch of a bond to one of its atoms is too low, by up to about half where that atom is much the lighter. Reactants and products are each at their lowest found, and apart, from runs that aren't among those timed here. Atoms count as bonded within 1.22 times the sum of their covalent radii plus 0.1 Å, and hollows of different stacking aren't told apart.", "search": "The learned potential PET-MAD began 18 scans and 40 guesses with the bonds half made, and refined the lowest. Another learned potential climbed from 32 copies of the lowest tops. DFT tried 3 of the lowest paths, and a lower one may exist. Moves between sites and conformers are taken to be faster than the step. One calculator jumped between all these structures, which is the likely cause of any warning on its trajectory's energy.", "known_errors": ["Against 15 barriers of small molecules on Ru, Rh, Ir and NiAl, derived from measurements (three are those of functionals that match molecular beams, one of them RPBE), the mean absolute error was 0.41 eV (46% of the mean size) in rev-vdW-DF2, 0.50 (55%) in r²SCAN+rVV10, 0.35 (39%) in optB88-vdW and 0.16 (18%) in RPBE. On average rev-vdW-DF2 put the 7 from the gas 0.56 eV (77%) too low, the 5 splittings on the surface 0.29 eV (31%) too low and the 3 recombinations 0.28 eV (22%) too high. In rev-vdW-DF2, 29 differences between them of over 0.2 eV (0.87 on average) were 58% off, and 86% had the right sign. So rev-vdW-DF2 missed our pass mark (0.2 eV and 25%, with differences under 50% off and 85% right in sign). RPBE met it. Trends between faces are barely tested. No measured case had a halogen, a precursor or a large ligand, or was on Mo or a silicide.", "In all 26 whole reactions that were checked against tabulated enthalpies (of metal halides, carbonyls and RuO₄), all four methods put the way from the gaseous precursor to the film too far uphill, by a mean 1.6 to 1.9 eV a molecule (47% to 57% of the mean size). Their spread doesn't show this error, and how it's shared among the steps is unknown.", "A random 162 steps were searched again on PET-MAD alone, about three times as hard and from another seed. In rev-vdW-DF2 its top was over 0.1 eV lower (about 14% of a typical barrier) in 24, and that much higher in 11. Only 10 of the lower ones were converged saddles that lead to the products, and those were at most 0.5 eV lower.", "As a test of the program alone, VASP made r²SCAN+rVV10 single points on the same structures for 1099 steps of smaller fragments without spin. Its barriers differed from our DFT code's by a mean 0.004 eV (0.6% of their mean size), and by at most 0.03."], "outcome": "The top is a saddle that was converged on DFT's forces, with a negative curvature along its mode. DFT relaxations from its two sides gave the structures before and after it. Those could stop at 0.05 eV/Å, so either may be a shelf and no true minimum. It's the highest point of a path of several stages, not all of which DFT followed.", "top_above_the_reactants_eV": {"rev-vdW-DF2": 3.0, "r²SCAN+rVV10": 3.17, "optB88-vdW": 3.04, "RPBE": 3.04, "range": "0.17 eV, 6% of their mean size (0.17 eV without RPBE)"}, "reaction_energy_eV": {"rev-vdW-DF2": 1.98, "r²SCAN+rVV10": 2.05, "optB88-vdW": 2.0, "RPBE": 2.13, "range": "0.15 eV, 7% of their mean size (0.07 eV without RPBE)", "signs": "agree"}, "rates": {"about": "By transition-state theory, at kT/h over the highest in free energy of the top and the two sides, with no tunnelling, diffusion or count of equivalent paths. Where two fragments meet, a constant is per site, and is to be multiplied by both coverages. The adsorbate's atoms vibrate harmonically on a rigid slab, with imaginary modes and those under 50 cm⁻¹ raised to that, which understates the entropy of what is loosely bound.", "°C": [200, 300, 400], "forward": {"rev-vdW-DF2_zero_point_change_to_the_top_eV": 0.04, "rev-vdW-DF2_prefactor_over_the_top_at_300_°C_per_s": "8.3e+12", "log10_rate_constant_per_s": {"rev-vdW-DF2": [-19.5, -13.8, -9.8], "r²SCAN+rVV10": [-21.4, -15.3, -11.1], "optB88-vdW": [-19.9, -14.1, -10.1], "RPBE": [-20.0, -14.2, -10.1], "range": [1.9, 1.5, 1.3], "range_without_RPBE": [1.9, 1.5, 1.3]}}, "backward": {"rev-vdW-DF2_zero_point_change_to_the_top_eV": -0.07, "rev-vdW-DF2_prefactor_over_the_top_at_300_°C_per_s": "1.8e+13", "log10_rate_constant_per_s": {"rev-vdW-DF2": [3.1, 4.9, 6.2], "r²SCAN+rVV10": [2.0, 4.0, 5.4], "optB88-vdW": [2.9, 4.7, 6.0], "RPBE": [4.2, 5.9, 7.0], "range": [2.2, 1.9, 1.6], "range_without_RPBE": [1.1, 0.9, 0.8]}}}, "in_rev-vdW-DF2": {"apart": {"Ta(CH3O)(NH2)*": "Ta to 2 N and 4 Ta; N to 1 Ta", "H*": "H to 2 Ta", "Ta(NH2)*": "Ta to 2 N and 4 Ta; N to 1 Ta", "CH3OH*": "O to 1 Ta"}, "along_the_path": {"before": {"eV_against_the_top_on_the_structures_mesh": -0.64, "parting_Ta1–O6_Å": 2.25, "forming_O6–H10_Å": 1.0, "bonded": "Ta to 2 N and 4 Ta; N to 1 Ta"}, "top": {"eV_against_the_top_on_the_structures_mesh": 0.0, "parting_Ta1–O6_Å": 4.58, "forming_O6–H10_Å": 0.98, "bonded": "Ta to 2 N and 4 Ta; H to 1 Ta; N to 1 Ta"}, "after": {"eV_against_the_top_on_the_structures_mesh": -0.21, "parting_Ta1–O6_Å": 5.73, "forming_O6–H10_Å": 0.99, "bonded": "Ta to 2 N and 4 Ta; C to 1 Ta; H to 1 Ta; N to 1 Ta"}}, "at_the_top": {"bonds_to_the_slab_Å": {"Ta1–N(s)": [1.97, 2.01], "Ta1–Ta(s)": [2.84, 2.86, 2.97, 3.41], "H3–Ta(s)": [2.21], "N7–Ta(s)": [2.31]}, "own_bonds_Å": {"C2–O6": 1.41, "Ta1–N7": 2.1}, "bader_charge_e": 0.68, "bader_charges_e": {"Ta1": 1.33, "C2": 0.46, "O6": -1.06, "N7": -1.33}, "work_function_eV": {"clean": 4.28, "with_it": 3.73}, "d_band_centre_of_the_bonded_atoms_when_clean_eV": 0.92, "largest_move_of_a_slab_atom_Å": 0.21, "wavenumbers_cm-1": "99i 53 66 72 108 113 152 159 182 230 270 355 494 548 624 675 1006 1042 1130 1327 1358 1412 1476 1518 2603 2894 3014 3335 3438 3487", "structure_Å": "Ta1 0.00 0.00 0.95; C2 -3.68 2.56 2.19; H3 -2.68 2.51 1.64; H4 -4.48 3.02 1.58; H5 -3.47 3.22 3.04; O6 -4.04 1.29 2.68; N7 1.92 0.27 1.76; H8 2.28 1.18 2.09; H9 2.44 -0.47 2.24; H10 -4.38 0.77 1.93; Ta(s) -1.75 0.30 -1.28; Ta(s) 0.27 -2.36 -0.84; Ta(s) 0.22 2.89 -0.85; N(s) 0.35 0.84 -0.85; Ta(s) 2.47 0.18 -0.48; N(s) -1.30 -1.27 0.18; Ta(s) -2.93 2.89 -0.52"}}, "run_times": ["a search for a fragment's poses with the learned potential PET-MAD (105 atoms): 879 s on 16 vCPUs (Intel Xeon).", "a search for a step's saddles with the learned potential PET-MAD (106 atoms): 2,978 s on 16 vCPUs (Intel Xeon).", "rev-vdW-DF2 search for a saddle and its ends in our DFT code, with the learned potential PET-MAD choosing the steps, 2 runs (106 atoms): 3,138 to 6,962 s each on 16 vCPUs (Intel Xeon).", "rev-vdW-DF2 relaxation of a slab in our DFT code (96 atoms): 72 s on 16 vCPUs (AMD EPYC).", "rev-vdW-DF2 single point on a slab in our DFT code, with a search for lower electronic states, 3 runs (96 to 106 atoms): 88 to 1,800 s each on 16 vCPUs (AMD EPYC, Intel Xeon).", "r²SCAN+rVV10 single point on a slab in our DFT code, with a search for lower electronic states, 2 runs (96 to 106 atoms): 280 to 302 s each on 16 vCPUs (AMD EPYC).", "optB88-vdW single point on a slab in our DFT code, with a search for lower electronic states, 2 runs (96 to 106 atoms): 127 to 138 s each on 16 vCPUs (AMD EPYC, Intel Xeon).", "RPBE single point on a slab in our DFT code, with a search for lower electronic states, 2 runs (96 to 106 atoms): 103 to 109 s each on 16 vCPUs (AMD EPYC, Intel Xeon).", "searches for saddles and their ends with a learned potential, and not DFT (106 atoms): 27 s on one shared H100.", "rev-vdW-DF2 force constants of an adsorbate by finite differences in our DFT code, 2 runs (106 atoms): 779 to 1,376 s each on 16 vCPUs (AMD EPYC, Intel Xeon)."]}